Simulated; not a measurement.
{"formula": "Rb4GeSiSe6", "space_group": "Cm", "property": "band gap", "method": {"name": "HSE06, without phonons or spin–orbit coupling, but for the values that name the coupling", "program": "dft", "known_error": "In our tests on 150 semiconductors to which it gave 1 to 4 eV, HSE06 missed the measured gap by 0.3 eV on average, and was up to about 1 eV too narrow in ionic ones."}, "notes": ["Coordinates of k are in the reciprocal axes of the conventional cell."], "structure": {"cell": {"a": 13.694, "b": 7.091, "c": 9.894, "beta": 124.21}, "sites": [["Rb", "2a", 0, 0, 0], ["Rb", "2a", 0.1716, 0, 0.7337], ["Rb", "2a", 0.3894, 0, 0.547], ["Rb", "2a", 0.7789, 0, 0.1855], ["Ge", "2a", 0.7027, 0, 0.5525], ["Si", "2a", 0.466, 0, 0.1831], ["Se", "2a", 0.2881, 0, 0.1399], ["Se", "2a", 0.4739, 0, 0.9649], ["Se", "2a", 0.6939, 0, 0.7772], ["Se", "2a", 0.8852, 0, 0.5928], ["Se", "4b", 0.0798, 0.2519, 0.3615]], "relaxed_in": "r²SCAN+rVV10", "starting_structure": "a calculated one from the Open Quantum Materials Database"}, "values": {"band_gap_eV": 2.59, "gap_type": "indirect", "valence_top_at": "Γ", "conduction_bottom_at": "zone-boundary point k = (1, 0, −0.5)", "least_direct_gap_eV": 2.7, "least_direct_gap_at": "zone-boundary point k = (1, 0, −0.5)", "band_gap_with_spin_orbit_eV": 2.58}, "ground_state": {"method": "r²SCAN+rVV10", "program": "dft", "energy_above_hull_meV_per_atom": 1, "band_gap_eV": 1.96, "magnetic_order": "none"}, "notes_on_the_results": {"notes": ["The gap with spin–orbit coupling is HSE06's, less the 0.01 eV that the coupling takes from the gap in r²SCAN on this structure.", "The remaining notes are on the crystal's structure and ground state.", "The crystal's relaxation began in space group P1 with 12 atoms in the primitive cell, and ended within 0.03 Å of the higher symmetry of space group Cm."]}, "run_times": {"this_property": ["HSE06 single point with band energies (12 atoms, 36 k-points, bands at 8 k-points): 21 s on 32 vCPUs (AMD EPYC).", "r²SCAN single point (12 atoms, 36 k-points): 21 s on 4 vCPUs (AMD EPYC).", "r²SCAN single point (12 atoms, 120 k-points): 21 s on 16 vCPUs (AMD EPYC).", "r²SCAN single point with band energies, 3 runs (12 atoms, 36 k-points): from 12 s (bands at 30 k-points) to 24 s (bands at 105 k-points) on 16 vCPUs (AMD EPYC), summing to 50 s.", "r²SCAN+SOC single point with band energies (12 atoms, 36 k-points, with a search for the band edges over many further k-points): 98 s on 16 vCPUs (AMD EPYC).", "Together these used 58 vCPU-minutes.", "Of these, the runs added for a study of the band edges with spin–orbit coupling (methods run: r²SCAN, r²SCAN+SOC) used 46 vCPU-minutes.", "A calculation may also rest on runs that weren't added for it."]}}